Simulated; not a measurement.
{"formula": "TiVSb", "space_group": "Pmmn", "property": "relaxed structure and formation energy", "method": {"name": "r²SCAN", "program": "dft", "known_error": "On magnetic metals in our tests, it missed measured formation enthalpies by 0.08 eV per atom and volumes by 2% on average. Its competing phases and elements may have used any of our builds. Put on one zero, their energies agreed within 0.13 meV per atom in nine of ten, but about one magnetic run in fifty ended in another state."}, "notes": ["A learned potential took the relaxation's first steps, and DFT finished it. No distortion of lower symmetry was looked for, except any that an order of spins or orbitals brings, so the crystal may be unstable against one.", "The values with spin–orbit coupling rest on a further run, with no atom moved and the spins started along c. All the others leave it out.", "The hull is built from a list of measured and predicted phases of these elements, in the same method. Most of those were relaxed by a learned potential and then loosely by DFT, which in a few left the potential's cell as it was.", "In our tests the cohesive energies of 22 transition metals missed by 0.4 eV per atom on average, and a compound carries its elements' errors in proportion.", "The states at the Fermi level are averaged over about 0.1 eV.", "The formation energy is relative to ω-Ti (lower in r²SCAN than its usual form), bcc V and rhombohedral Sb.", "r²SCAN's large moments on V made several metals' volumes over 5% too large in our tests."], "caution": "Some of these results are doubtful; see the notes after them.", "values": {"formation_energy_eV_per_atom": -0.417, "energy_above_hull_meV_per_atom": 20, "cohesive_energy_eV_per_atom": 4.38, "band_gap_eV": 0.0, "states_at_fermi_level_per_eV_per_atom": 0.41, "unenhanced_sommerfeld_coefficient_mJ_per_K2_per_mol_of_atoms": 0.97, "density_g_per_cm3": 6.82, "volume_Å3_per_atom": 17.91, "magnetic_order": "antiferromagnetic", "kind_of_order_is_decided_in_this_method": true, "net_moment_μB_per_formula_unit": 0.0, "formation_energy_with_spin_orbit_eV_per_atom": -0.415, "band_gap_with_spin_orbit_eV": 0.0, "states_at_fermi_level_with_spin_orbit_per_eV_per_atom": 0.41, "dimensions_of_bonding": 3, "is_polar": false, "nearest_neighbours_Å": {"V–Sb": 2.75, "Ti–Sb": 2.78}, "neighbours": {"Ti": "5 Sb (1 at 2.78 and 4 at 2.79 Å) and 4 V (2 at 2.90 and 2 at 3.27 Å)", "V": "4 Sb (2 at 2.75 and 2 at 2.78 Å), 4 V at 2.77 Å and 4 Ti (2 at 2.90 and 2 at 3.27 Å)", "Sb": "4 V (2 at 2.75 and 2 at 2.78 Å) and 5 Ti (1 at 2.78 and 4 at 2.79 Å)"}, "shortest_distances_of_other_pairs_Å": {"Ti–Ti": 3.61, "Sb–Sb": 3.61}, "lowest_mixture_of_other_formulas": [{"formula": "V3Sb", "space_group": "Pm-3n", "share_of_atoms": 0.444, "formation_energy_eV_per_atom": -0.278, "structure_is_from": "the Materials Project"}, {"formula": "Ti10Sb7", "space_group": "P-31m", "share_of_atoms": 0.378, "formation_energy_eV_per_atom": -0.566, "structure_is_by_analogy": true}, {"formula": "Ti5Sb3", "space_group": "Pnma", "share_of_atoms": 0.178, "formation_energy_eV_per_atom": -0.562, "structure_is_from": "the Materials Project"}], "energy_above_that_mixture_meV_per_atom": 20}, "structure": {"origin_choice": 2, "cell": {"a": 3.607, "b": 4.18, "c": 7.129}, "sites": [["Ti", "2a", 0.25, 0.25, 0.1644], ["V", "2b", 0.25, 0.75, 0.5168], ["Sb", "2a", 0.25, 0.25, 0.7743]], "relaxed_in": "r²SCAN", "before_relaxation": {"source": "a calculated one from the Alexandria database", "space_group": "Pmmn", "origin_choice": 2, "cell": {"a": 3.469, "b": 4.309, "c": 7.066}, "sites": [["Ti", "2a", 0.25, 0.25, 0.17], ["V", "2b", 0.25, 0.75, 0.5206], ["Sb", "2a", 0.25, 0.25, 0.775]]}}, "notes_on_the_results": {"notes": ["Another structure of this formula, one built by analogy with a form of TiVP, in space group Pnma, lies 23 meV per atom above the crystal.", "Only some starts reach its moments, and DFT often gives such a metal moments that the real one lacks, so this one's may not be real."]}, "run_times": {"relaxation_and_ground_state": ["The learned potential PET-OMat, first guess at the structure, which DFT may not use (6 atoms): 11 s on 4 vCPUs (AMD EPYC).", "r²SCAN single point, 19 runs (6 atoms): from 5 s (432 k-points, light settings) to 44 s (800 k-points, spin-polarised) on 4 vCPUs, summing to 5.0 min.", "r²SCAN single point, 10 runs (12 atoms, spin-polarised, light settings): from 11 s (216 k-points) to 19 s (245 k-points) on 16 vCPUs (AMD EPYC), summing to 2.3 min.", "r²SCAN relaxation, 3 runs (6 atoms, 378 k-points, spin-polarised, 7 steps): 10 to 17 s each on 16 vCPUs (AMD EPYC), summing to 42 s.", "r²SCAN relaxation (6 atoms, 378 k-points, 7 steps): 21 s on 4 vCPUs (AMD EPYC).", "r²SCAN single point with band energies (6 atoms, 800 k-points, bands at 352 k-points, spin-polarised): 18 s on 16 vCPUs (AMD EPYC).", "r²SCAN single point with density of states (6 atoms, 160 k-points, 1,280-point k-mesh for the density of states, spin-polarised): 14 s on 16 vCPUs (AMD EPYC).", "r²SCAN+SOC single point with density of states (6 atoms, 160 k-points, 1,280-point k-mesh for the density of states): 29 s on 16 vCPUs (AMD EPYC).", "Together these used 87 vCPU-minutes."]}}